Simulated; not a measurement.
{"material": "amorphous Sn₆₃Ga₂₂Zn₁₅ oxide", "family": "amorphous oxide semiconductors", "design": {"base": "Sn", "second": "Ga", "second_percent": 22, "third": "Zn", "third_percent": 15, "fourth": null, "fourth_percent": 0}, "nominal_atomic_percent": {"Ga": 8.03, "O": 63.5, "Sn": 22.99, "Zn": 5.47}, "method": "One cell of this glass, which learned potentials quenched from the melt and DFT then relaxed. One cell's values scatter about the glass's. Springs kept the hot anions from pairing. So fast a quench leaves more disorder than a real glass has, and the composition may really crystallise or unmix. VASP then calculated the cells in r²SCAN+rVV10 at one k-point, without spin. A cell counts as relaxed if no force is over 0.15 eV/Å. A learned potential proposes how the ions follow a strain or a field, and directions in which it slides are pinned. That can leave one cell's modulus a fifth too high. The moduli are Voigt's averages, an upper bound. Neighbours are counted within 1.32 times the cation's usual distance to its three nearest anions, and their means are over the cations. The mean bond length averages each kind of bond's median. The formation energy is from the elements' crystals and molecules, whose runs had their own cutoff and k-meshes, with no correction. The electrons' responses are plain r²SCAN's. ε∞ is from our DFT code, by perturbation theory on a 3×3×3 mesh, with the cells as VASP had relaxed them. The ions' part of κ is VASP's, with Born charges from a finite field at one k-point. The spectrum is VASP's, of independent electrons on a 3×3×3 mesh, with the empty bands raised by HSE06's shift. Tauc's line is fitted where α is 30,000 to 200,000 per cm, and no gap is given where it ends well below the cells' lowest transitions. The index is at 633 nm, from our DFT code's ε∞, with that spectrum's dispersion.", "check_against_measurements": {"summary": "Against measurements on dense films and bulk glasses of oxides and oxynitrides, this method's mean error, and its root-mean-square error in a change, were: density 1% low and 5% (45 cases); Young's modulus 18% low and 21% (29 cases); index 1% high and 3% (34 cases); dielectric constant κ 3% low and 37% (76 cases); Tauc gap 13% low and 23% (31 cases, and 1 with no value). Over amorphous materials of all sorts, they were 1% high and 2% for 50 bond lengths, and 1% high and 13% for 53 coordination numbers. No formation energy or thermal conductivity was compared. Those cases had ε∞ from VASP's finite field at one k-point, so the index and κ with our DFT code's ε∞ haven't been compared with measurements.", "properties": {"density": {"bar": "met", "least_change_taken_as_resolved": "12%"}, "Young's modulus": {"bar": "missed, with an error in a change of 21% (23% among films), against a bar of 11% and 64% for predicting no change", "least_change_taken_as_resolved": "26%"}, "refractive index": {"bar": "missed, with an error in a change of 4.1% among films, against a bar of 3.5% and 19% for predicting no change", "least_change_taken_as_resolved": "7%"}, "dielectric constant κ": {"bar": "missed, with an error in a change of 37% (45% among films), against a bar of 15% and 90% for predicting no change", "least_change_taken_as_resolved": "57%"}, "mean bond length": {"bar": "missed, with an error in a change of 2.7% among films, against a bar of 2% and 22% for predicting no change", "least_change_taken_as_resolved": "4%"}, "mean coordination number": {"bar": "missed, with an error in a change of 13% (15% among films), against a bar of 10% and 69% for predicting no change", "least_change_taken_as_resolved": "17%"}}}, "atoms_in_the_cell": {"Ga": 8, "O": 63, "Sn": 23, "Zn": 5}, "density_g_per_cm3": 6.379, "youngs_modulus_gpa": 128.873, "mean_coordination": 5.583, "mean_bond_length_angstrom": 2.03, "formation_energy_ev_per_atom": -1.792, "static_dielectric_constant": 16.247, "refractive_index": 2.114, "tauc_gap_ev": 2.398, "bulk_modulus_gpa": 122.594, "shear_modulus_gpa": 48.639, "electronic_dielectric_constant": 4.246, "hse06_gap_between_levels_at_gamma_ev": 2.107, "failures": [], "structure_from_the_learned_potential": {"cubic_cell_side_angstrom": 10.659, "positions_angstrom": {"Ga": [[7.414, 6.337, 3.608], [8.672, 9.148, 3.346], [8.143, 3.578, 5.592], [0.672, 0.622, 8.234], [4.164, 2.417, 3.887], [4.114, 2.248, 9.062], [10.451, 3.789, 8.073], [1.534, 4.817, 4.076]], "O": [[7.847, 0.001, 4.125], [3.016, 1.731, 2.511], [6.175, 5.053, 2.848], [5.821, 1.788, 4.369], [7.449, 8.38, 9.818], [6.085, 0.045, 2.004], [9.627, 4.457, 6.551], [2.074, 9.616, 10.408], [4.32, 7.471, 2.237], [8.903, 1.068, 1.823], [8.213, 1.636, 6.34], [5.241, 9.722, 4.98], [3.79, 3.233, 7.557], [7.111, 8.092, 2.421], [0.833, 2.339, 7.636], [8.551, 5.872, 2.138], [9.88, 6.309, 0.071], [2.61, 6.542, 4.137], [4.339, 5.831, 6.209], [5.781, 3.264, 9.41], [1.157, 8.465, 1.952], [10.054, 10.273, 7.337], [6.753, 6.052, 0.027], [1.669, 4.696, 5.94], [0.571, 7.274, 5.79], [7.604, 3.048, 0.968], [8.263, 2.954, 3.843], [5.32, 2.553, 1.899], [5.108, 8.762, 8.087], [5.7, 1.035, 7.403], [3.509, 8.287, 6.238], [0.943, 5.06, 8.844], [1.957, 7.625, 8.088], [2.013, 6.878, 10.522], [7.989, 0.609, 9.365], [3.448, 4.104, 3.916], [3.709, 9.857, 2.094], [4.271, 5.723, 9.089], [6.412, 6.489, 7.63], [0.476, 3.626, 3.149], [2.273, 9.502, 4.339], [0.031, 0.805, 9.994], [8.566, 7.653, 4.518], [1.719, 4.802, 1.393], [9.255, 8.979, 1.537], [7.347, 9.278, 6.731], [2.402, 10.651, 7.716], [0.271, 1.469, 4.749], [4.254, 5.082, 1.108], [0.842, 0.742, 1.849], [10.403, 3.32, 0.639], [5.703, 7.207, 4.362], [8.898, 3.099, 8.93], [2.883, 2.981, 10.294], [0.204, 6.136, 3.438], [9.384, 7.282, 7.834], [10.192, 8.829, 9.698], [7.826, 5.393, 5.16], [10.348, 9.588, 4.051], [4.369, 8.381, 10.355], [6.76, 3.652, 6.907], [3.017, 1.457, 5.116], [4.314, 0.63, 9.901]], "Sn": [[3.237, 9.176, 8.764], [4.373, 0.865, 1.188], [2.745, 5.004, 10.341], [0.212, 9.893, 0.673], [2.447, 6.561, 6.352], [6.616, 0.386, 5.745], [7.218, 2.113, 8.188], [9.091, 1.975, 10.649], [8.262, 7.357, 0.752], [2.906, 8.243, 1.052], [6.063, 4.277, 0.849], [5.748, 7.271, 9.408], [4.345, 5.75, 3.231], [5.218, 4.688, 7.589], [5.51, 7.845, 6.283], [9.351, 6.452, 5.993], [0.353, 7.007, 9.195], [1.654, 0.572, 3.661], [8.6, 9.32, 8.386], [10.387, 5.059, 1.714], [5.397, 9.011, 3.041], [0.94, 7.992, 3.909], [7.144, 1.698, 2.709]], "Zn": [[3.265, 10.217, 5.887], [1.564, 2.727, 1.273], [9.685, 0.255, 5.546], [9.921, 2.154, 3.217], [2.251, 2.844, 6.392]]}}, "structure_relaxed_by_dft": {"cubic_cell_side_angstrom": 10.637, "positions_angstrom": {"Ga": [[7.393, 6.321, 3.594], [8.65, 9.137, 3.331], [8.129, 3.571, 5.573], [0.664, 0.619, 8.22], [4.152, 2.404, 3.872], [4.102, 2.222, 9.015], [10.442, 3.797, 8.058], [1.517, 4.798, 4.081]], "O": [[7.83, 0.011, 4.11], [3.007, 1.717, 2.493], [6.149, 5.021, 2.854], [5.819, 1.804, 4.361], [7.425, 8.363, 9.792], [6.069, 0.037, 1.991], [9.611, 4.451, 6.531], [2.07, 9.622, 10.427], [4.31, 7.444, 2.245], [8.878, 1.058, 1.812], [8.195, 1.631, 6.331], [5.234, 9.722, 4.956], [3.78, 3.218, 7.517], [7.087, 8.066, 2.397], [0.834, 2.339, 7.629], [8.52, 5.841, 2.119], [9.874, 6.309, 0.063], [2.588, 6.52, 4.12], [4.335, 5.78, 6.157], [5.765, 3.24, 9.396], [1.138, 8.428, 1.954], [10.025, 10.25, 7.316], [6.73, 6.037, 0.027], [1.658, 4.687, 5.949], [0.575, 7.26, 5.8], [7.598, 3.053, 0.968], [8.253, 2.949, 3.825], [5.306, 2.53, 1.867], [5.086, 8.751, 8.075], [5.679, 1.028, 7.402], [3.543, 8.237, 6.166], [0.972, 5.072, 8.814], [1.988, 7.669, 8.078], [2.021, 6.872, 10.496], [7.972, 0.605, 9.341], [3.423, 4.081, 3.9], [3.69, 9.836, 2.108], [4.255, 5.707, 9.056], [6.402, 6.477, 7.614], [0.475, 3.602, 3.131], [2.272, 9.461, 4.331], [0.03, 0.812, 9.983], [8.555, 7.646, 4.506], [1.72, 4.821, 1.404], [9.227, 8.958, 1.528], [7.318, 9.254, 6.709], [2.403, 0.017, 7.699], [0.293, 1.476, 4.765], [4.24, 5.072, 1.105], [0.821, 0.744, 1.868], [10.395, 3.334, 0.601], [5.704, 7.196, 4.354], [8.876, 3.11, 8.91], [2.882, 2.958, 10.272], [0.162, 6.114, 3.458], [9.361, 7.272, 7.822], [10.176, 8.826, 9.677], [7.791, 5.389, 5.157], [10.333, 9.579, 4.042], [4.386, 8.38, 10.377], [6.739, 3.64, 6.885], [3.025, 1.433, 5.107], [4.277, 0.581, 9.855]], "Sn": [[3.267, 9.244, 8.811], [4.356, 0.845, 1.171], [2.737, 4.987, 10.322], [0.204, 9.878, 0.686], [2.458, 6.549, 6.359], [6.596, 0.4, 5.73], [7.205, 2.115, 8.175], [9.073, 1.983, 10.626], [8.244, 7.335, 0.737], [2.895, 8.212, 1.07], [6.046, 4.268, 0.849], [5.721, 7.255, 9.389], [4.328, 5.733, 3.25], [5.202, 4.677, 7.558], [5.533, 7.846, 6.27], [9.328, 6.441, 5.98], [0.377, 7.021, 9.169], [1.657, 0.558, 3.667], [8.576, 9.302, 8.37], [10.363, 5.047, 1.71], [5.385, 8.987, 3.035], [0.928, 7.965, 3.913], [7.128, 1.696, 2.695]], "Zn": [[3.264, 10.169, 5.883], [1.561, 2.717, 1.284], [9.661, 0.256, 5.527], [9.909, 2.123, 3.215], [2.236, 2.819, 6.359]]}}, "run_times": ["r²SCAN response to a field in our DFT code, 4 runs (99 to 101 atoms): 29 to 35 s each on one H100."]}